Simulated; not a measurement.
{"property": "core-level binding energies and their shifts (XPS)", "surface": "bare Ir(111)", "species": "What this step leaves on the surface.", "step": "Dissociative adsorption, on bare Ir(111): O₂ dissociates at its O–O bond", "equation": "O₂ → O* + O*", "notation": "A star marks what is bound to the surface.", "molecules": ["O₂, oxygen"], "structure_from": "r²SCAN+rVV10 in our DFT code relaxed it, after a search with a learned potential. In that functional the step's energy is -3.80 eV, where a negative one is downhill. That doesn't show that the step occurs, and the product may have lower forms.", "series": ["Core levels after a step on several surfaces: O₂ dissociates at its O–O bond, changing the surface"], "slab": "The slab was cut from the bulk crystal, with 4 atomic layers. The lowest 2 are held at the bulk's places. Here its cell has 64 Ir and 2 O in all, on 1.02 nm², which makes 0.98 of the added species per nm².", "definition": "A binding energy is the energy that takes one electron out of that atom's core shell, with the other electrons relaxed and the nuclei held, as in the main line of an X-ray photoelectron spectrum (XPS). It counts from the Fermi level. For a shift from a gas, the clean face's work function is added. A shift is this line less the other, so that a positive one is a higher binding energy. Its initial-state part is the change in the depth of the shell's Kohn–Sham level without a hole, and its final-state part is the rest, which is negative where the hole is better screened. Satellites, multiplets and vibrations are left out.", "method": "Plane-wave PAW DFT in VASP 6.6.1, in r²SCAN, RPBE and PBEsol, all on that one structure, with a cutoff of 450 eV, real-space projectors, Gaussian smearing of 0.15 eV, a shifted 3×3 mesh, and the Coulomb kernel cut off across the vacuum. The PAW files are Ir and O. Each energy is the difference of two self-consistent total energies, with and without the hole (ΔSCF). The hole is spherical and has no spin, and the rest of the core is frozen. The runs have no spin. The electron goes to the Fermi level. Our own classical correction, for a charge and its mirror image with the calculated dipole, takes out the repulsion of the hole's periodic images. Charges are Bader's, from critic2, and count the hole's own. They're only a rough guide to a shift, since a hole makes its atom's basin swell, and the border between two atoms of one element moves easily. So a species' gain of Bader electrons overstates what the hole draws from the slab, most of all where its atom is bonded to the surface. A bond here is a distance within about 0.4 Å of the sum of two covalent radii.", "scale": "The calculation gives only differences, so each functional is made to match one measured line of each element, which no shift depends on: O 1s at 539.9 eV in H2O gas (as given by Ozaki et al., 2016); Ir 4f7/2 at 60.8 eV from the Fermi level in iridium (as given by the X-Ray Data Booklet).", "known_errors": "Our lab check was on faces of metals, clean and with atoms or small molecules. r²SCAN missed 19 measured shifts of the substrate's own top atoms by 0.07 eV on average, or 20% of their mean size (RPBE by 0.06 eV and PBEsol by 0.06 eV), and by 0.1 at most, and had the right sign in 15 of the 15 of 0.2 eV or more. It missed 34 binding energies by 0.20 eV on average, or 0.05% (RPBE by 0.26 eV and PBEsol by 0.27 eV), and by 0.7 at most. In a change of those from one species or surface to another it missed by 0.29 eV, or 23% of the changes' mean size. That met our own marks. On the molecules by which we chose the PAW files, r²SCAN's shifts differed on average from those of all-electron PySCF, whose whole core relaxes, by 0.03 eV for O (2%; 8 molecules; 0.05 eV in the final-state part alone). No all-electron calculation has tested the frozen core of Ir. In tests on Al, Cu or Ru, a line moved by 0.02 eV on average and 0.07 at most with the holes twice as far apart, at the same coverage (6 holes, in PBEsol); by 0.01 eV on average and 0.02 at most with a finer k-mesh (6 holes, in PBEsol); by 0.04 eV on average and 0.14 at most with a cutoff of 600 eV and exact projectors (6 holes, in r²SCAN). At the top of a tall species the holes' distance moved one by 0.11 eV. No thicker slab of a metal was tested. No shift of a surface species from a free molecule was checked against measurements, and such a one also has the error of the face's vacuum level. The lines are for this coverage, and include the field of the species in the other cells. In three PBEsol tests outside metals, a quarter of the coverage moved a line by 0.14 to 0.37 eV, or 14 to 27% of the species' change to the vacuum level. A line also depends on its structure: bonds 0.02 Å shorter moved one molecule's Hf 4f by 0.22 eV.", "substrate": {"about": "Its own lines are of a hole in a supercell of 64 atoms of the bulk crystal, at the slab's calculated lattice. The scales' crystals have lattices of their own, so even a pure metal's line can differ a little from the one that sets its scale.", "binding_energy_eV": {"Ir 4f7/2": {"r²SCAN": 60.81, "RPBE": 60.81, "PBEsol": 60.81}}, "clean_face's_work_function_eV": {"r²SCAN": 5.56, "RPBE": 5.35, "PBEsol": 5.64}, "work_function_with_the_species_in_r²SCAN_eV": 5.72}, "lines": [{"line": "O 1s", "atom": "O1", "which_is": "O, bonded to 3 Ir of the surface", "atoms_like_it_with_itself": 2, "bond_lengths_ang": {"surface Ir": [2.02, 2.03, 2.06]}, "height_over_the_clean_face's_outermost_heavy_atom_ang": 1.3, "binding_energy_eV": {"r²SCAN": 530.08, "RPBE": 530.24, "PBEsol": 530.45}, "shifts": [{"from": "free H2O's O bonded to 2 H", "eV": {"r²SCAN": -4.26, "RPBE": -4.31, "PBEsol": -3.8}, "initial-state_part_in_r²SCAN_eV": 2.38, "final-state_part_in_r²SCAN_eV": -6.64}], "in_r²SCAN": {"bader_charge_without_and_with_the_hole_e": [-0.76, -0.62], "species'_gain_of_bader_electrons_with_the_hole": 0.86, "correction_for_the_hole's_images_already_included_eV": 0.0}}, {"line": "Ir 4f7/2", "atom": "Ir2", "which_is": "surface Ir bonded to 9 Ir, and to 2 O of the species", "atoms_like_it_with_itself": 1, "bond_lengths_ang": {"Ir": "2.71 to 2.84", "species O": [2.06, 2.06]}, "height_over_the_clean_face's_outermost_heavy_atom_ang": 0.1, "binding_energy_eV": {"r²SCAN": 60.82, "RPBE": 60.82, "PBEsol": 60.83}, "shifts": [{"from": "the substrate's own line", "eV": {"r²SCAN": 0.01, "RPBE": 0.01, "PBEsol": 0.03}, "initial-state_part_in_r²SCAN_eV": -0.01, "final-state_part_in_r²SCAN_eV": 0.02}], "in_r²SCAN": {"bader_charge_without_and_with_the_hole_e": [0.41, 0.24], "correction_for_the_hole's_images_already_included_eV": 0.0}}, {"line": "Ir 4f7/2", "atom": "Ir3", "which_is": "surface Ir bonded to 9 Ir, and to O of the species", "atoms_like_it_with_itself": 4, "bond_lengths_ang": {"Ir": "2.65 to 2.82", "species O": [2.03]}, "height_over_the_clean_face's_outermost_heavy_atom_ang": 0.1, "binding_energy_eV": {"r²SCAN": 60.55, "RPBE": 60.56, "PBEsol": 60.57}, "shifts": [{"from": "the substrate's own line", "eV": {"r²SCAN": -0.26, "RPBE": -0.25, "PBEsol": -0.24}, "initial-state_part_in_r²SCAN_eV": -0.26, "final-state_part_in_r²SCAN_eV": 0.0}], "in_r²SCAN": {"bader_charge_without_and_with_the_hole_e": [0.19, 0.03], "range_of_the_like_atoms'_initial-state_shifts_from_this_one_eV": [0.0, 0.14], "correction_for_the_hole's_images_already_included_eV": 0.0}}], "agreement_of_the_functionals": {"shifts_whose_sign_they_agree_on": 2, "shifts_whose_sign_they_disagree_on": 0, "other_shifts_within_0.1_eV_of_zero_in_one_or_more": 1, "their_mean_span": "0.18 eV, or 12% of the shifts' mean size"}, "clean_face's_top_atoms'_binding_energies_in_r²SCAN_eV": ["Ir bonded to 9 Ir, 0.0 Å deep: 60.34", "Ir bonded to 12 Ir, 2.2 Å deep: 60.96"], "structure": {"about": "In Å, with z along the outward normal. The atoms with lines are numbered, and the rest of the species and the slab's nearest atoms follow.", "cell_ang": [[10.844, 0.0, 0.0], [-5.422, 9.391, 0.0], [0.0, 0.0, 18.0]], "atoms": ["O1 0.00 0.00 0.00", "Ir2 1.47 0.80 -1.20", "Ir3 0.04 3.23 -1.27", "O 1.43 2.48 0.00", "Ir 2.81 3.21 -1.28", "Ir 0.06 -1.56 -1.28", "Ir -1.35 0.82 -1.27", "Ir -1.29 5.51 -1.35", "Ir -2.63 3.17 -1.35", "Ir -1.27 3.95 -3.50", "Ir 2.82 -1.54 -1.34", "Ir 4.18 0.80 -1.34", "Ir 1.42 5.57 -1.35", "Ir 1.42 3.96 -3.53", "Ir 1.42 -0.72 -3.50", "Ir 2.76 1.61 -3.50", "Ir 0.06 1.61 -3.53", "Ir 2.74 7.85 -1.35"]}, "run_times": ["the ground state of a slab in VASP, in PBEsol and then RPBE and then r²SCAN (66 atoms): 2,582 s on 16 vCPUs (AMD EPYC).", "a core hole of a slab in VASP, in PBEsol and then RPBE and then r²SCAN, 3 runs (66 atoms): 1,328 to 2,298 s each on 16 vCPUs (AMD EPYC, Intel Xeon)."]}